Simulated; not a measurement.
{"formula": "Cs4RbF6", "space_group": "R-3c", "property": "relaxed structure and formation energy", "method": {"name": "r²SCAN", "program": "dft", "known_error": "On oxides and halides in our tests, it missed measured formation enthalpies by 0.07 eV per atom and volumes by 1% on average. Its competing phases and elements may have used any of our builds. Put on one zero, their energies agreed within 0.13 meV per atom in nine of ten, but about one magnetic run in fifty ended in another state."}, "notes": ["A learned potential took the relaxation's first steps, and DFT finished it. No distortion of lower symmetry was looked for, except any that an order of spins or orbitals brings, so the crystal may be unstable against one.", "The hull is built from a list of measured and predicted phases of these elements, in the same method. Most of those were relaxed by a learned potential and then loosely by DFT, which in a few left the potential's cell as it was.", "A label such as Cs1 counts that element's sites, in the structure's order.", "The formation energy is relative to bcc Cs, bcc Rb and F₂ molecules.", "Our list of phases has no other structure of this formula, so none was compared.", "By the formula's charges, its anions' p bands have holes, which r²SCAN tends to spread too far. A real crystal would probably trap those, on single anions or between two, and so have a wider gap.", "r²SCAN can choose the wrong magnetic order, or give one to a crystal that really has none."], "caution": "Some of these results are doubtful; see the notes after them.", "structure": {"cell": {"a": 11.552, "c": 14.417}, "sites": [["Cs", "6a", 0, 0, 0.25], ["Cs", "18e", 0.3722, 0, 0.25], ["Rb", "6b", 0, 0, 0], ["F", "36f", 0.0221, 0.1928, 0.3846]], "relaxed_in": "r²SCAN", "before_relaxation": {"source": "a calculated one from the Alexandria database", "space_group": "R-3c", "cell": {"a": 11.828, "c": 14.596}, "sites": [["Cs", "6a", 0, 0, 0.25], ["Cs", "18e", 0.3668, 0, 0.25], ["Rb", "6b", 0, 0, 0], ["F", "36f", 0.0223, 0.1932, 0.3868]]}}, "values": {"formation_energy_eV_per_atom": -2.585, "energy_above_hull_meV_per_atom": 54, "cohesive_energy_eV_per_atom": 3.38, "band_gap_eV": 0.06, "gap_is_direct": true, "least_direct_gap_eV": 0.06, "density_g_per_cm3": 4.37, "volume_Å3_per_atom": 25.25, "magnetic_order": "ferromagnetic", "kind_of_order_is_decided_in_this_method": false, "net_moment_μB_per_formula_unit": 1.0, "dimensions_of_bonding": 3, "is_polar": false, "nearest_neighbours_Å": {"Rb–F": 2.69, "Cs–F": 2.87}, "neighbours": {"Cs1": "6 F at 2.87 Å [CsF₆ trigonal prism]", "Cs2": "8 F at 2.94 to 3.25 Å", "Rb": "6 F at 2.69 Å [RbF₆ octahedron, angles 86 to 94°]", "F": "1 Rb at 2.69 Å and 5 Cs at 2.87 to 3.25 Å"}, "shortest_distances_of_other_pairs_Å": {"Cs–Rb": 3.6}, "lowest_mixture_of_other_formulas": [{"formula": "CsF", "space_group": "Fm-3m", "share_of_atoms": 0.545, "formation_energy_eV_per_atom": -2.856, "structure_is_from": "the Materials Project"}, {"formula": "CsF2", "space_group": "I4/mmm", "share_of_atoms": 0.273, "formation_energy_eV_per_atom": -2.049, "structure_is_from": "Alexandria"}, {"formula": "RbF", "space_group": "Fm-3m", "share_of_atoms": 0.182, "formation_energy_eV_per_atom": -2.87, "structure_is_from": "the Materials Project"}], "energy_above_that_mixture_meV_per_atom": 54}, "notes_on_the_results": {"notes": ["The relaxed crystal is itself among the listed phases, one from Alexandria.", "The magnetic order is undecided, since the lowest states are too close to rank with confidence.", "The band gap is direct, at the zone-boundary point k = (0, 0.5, 1). Both edges of the gap belong to the minority spin. The conduction bands are as low at a point near k = (0.04, 0, 1.08), to within 0.01 eV. Here k is in the reciprocal axes of the conventional cell."]}, "run_times": {"relaxation_and_ground_state": ["The learned potential PET-MAD, first guess at the structure, which DFT may not use (22 atoms): 12 s on 4 vCPUs (Intel Xeon).", "r²SCAN single point, 5 runs (22 atoms): from 15 s (32 k-points, light settings) to 38 s (32 k-points, spin-polarised, light settings) on 4 vCPUs (Intel Xeon), summing to 2.2 min.", "r²SCAN single point, 37 runs (spin-polarised): from 8 s to 57 s (both of those: 22 atoms, 32 k-points, light settings) on 16 vCPUs, summing to 18 min.", "r²SCAN relaxation (22 atoms, 108 k-points, spin-polarised, 5 steps): 43 s on 16 vCPUs (Intel Xeon).", "r²SCAN single point with band energies, 2 runs (22 atoms, 196 k-points, spin-polarised): 43 s (bands at 30 k-points) and 50 s (bands at 71 k-points) on 16 vCPUs (Intel Xeon).", "Together these used 5.5 vCPU-hours."]}}